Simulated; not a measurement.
{"formula": "Mg2Pt2Al", "space_group": "C2/c", "property": "orbital make-up of the electronic states", "method": {"name": "r²SCAN, with Löwdin's projections of the states", "program": "our DFT code", "known_error": "In our tests on 61 crystals, our DFT code and VASP agreed within 0.05 eV on a centre and 1 point on a share nine times in ten, but another choice of orbitals often changes a share by 10 to 60% of itself, and typically moves a centre by 0.1 eV, or by 0.3 for an early metal's d and 0.7 for a metal's p."}, "notes": ["Our DFT code projects the states on free atoms' orbitals, made orthogonal by Löwdin's method, and our own script averages over energy, so counts and shares are approximate.", "A shell's centre is the mean energy of the middle 80% of its filled states, over all its element's atoms, and its marks are the means around their 10% and 90% points. Its count includes its share of the bonds, so a formally empty shell has one too.", "Energies are from the Fermi level, and states are counted down to −12 eV, or −17 for Al 3p. A shell may have gaps between its marks, so its centre is a mean and needn't be a level. Weight in a distant band can pull a mark far out, and the centre too.", "Densities of states are of both spins, and are converged to about 5%, except beside narrow peaks and in dips. Those at the Fermi level are averaged over about 0.1 eV, so beside a steep edge they take in its tail.", "The rest of the states lies in shells that aren't named, such as most elements' outer s, or in no orbital, as between the atoms. Most metals' empty p shells aren't projected on, so their neighbours' counts and shares take in part of that weight.", "These states are calculated without spin–orbit coupling, which would split Pt 5d."], "structure": {"cell": {"a": 9.633, "b": 5.135, "c": 7.357, "beta": 104.35}, "sites": [["Mg", "8f", 0.1543, 0.144, 0.1525], ["Pt", "8f", 0.1292, 0.358, 0.5053], ["Al", "4e", 0, 0.6433, 0.25]], "relaxed_in": "r²SCAN", "starting_structure": "a calculated one from the Alexandria database"}, "values": {"filled_shells": {"Pt 5d": {"electrons_per_atom": 9.3, "centre_eV": -3.74, "lower_mark_eV": -5.4, "upper_mark_eV": -2.0}, "Al 3p": {"electrons_per_atom": 2.6, "centre_eV": -3.71, "lower_mark_eV": -6.6, "upper_mark_eV": -0.5}}, "states_at_the_fermi_level_per_eV_per_atom": 0.23, "mean_states_per_eV_per_atom_in_ranges_from_the_fermi_level": {"−1.5 to 0 eV": 0.31, "−0.3 to 0 eV": 0.3, "0 to 0.3 eV": 0.22, "0 to 1.5 eV": 0.28}, "shares_at_the_fermi_level_percent": {"Al 3p": 40, "Pt 5d": 23, "the rest": 37}, "states_at_the_fermi_level_per_eV_per_atom_of_its_element": {"Pt 5d": 0.13, "Al 3p": 0.46}}, "ground_state": {"method": "r²SCAN", "program": "our DFT code", "energy_above_hull_meV_per_atom": 50, "magnetic_order": "none"}, "notes_on_the_results": {"notes": ["Within 1.5 eV of the Fermi level the density of states, per eV and atom and averaged over about 0.1 eV, is highest (0.46) at the lower end of that range. Within 1.5 eV of the Fermi level it is lowest (0.20) at +0.05 eV."]}, "run_times": {"this_property": ["Our DFT code, r²SCAN single point with density of states (10 atoms, 320 k-points, 2,025-point k-mesh for the density of states): 76 s on 16 vCPUs (Intel Xeon)."]}}